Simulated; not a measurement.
{"property": "hyperfine couplings of a paramagnetic defect, as ESR and ENDOR would see them", "host": "zinc-blende InP", "formula": "InP", "defect": "P on a site of In next to a vacancy of In", "symbol": "P_In–v_In", "charge": 0, "spin_S": "1/2", "method": "Every coupling is calculated by DFT, and not measured, in the plane-wave PAW program VASP 6.6.1 (a patched build), with the tensors as in Szász, Hornos, Marsman and Gali (Phys. Rev. B 88, 075202). Each is under its method's name: the screened hybrid HSE06; DD-PBE0, an unscreened hybrid with a share of 1/ε∞ = 0.103 of exact exchange (with ε∞ from r²SCAN in our DFT code); the meta-GGA r²SCAN; or the GGA PBEsol. With less exact exchange a trapped carrier tends to spread further. The cell has 216 sites, on r²SCAN's lattice from our DFT code, with one mean-value k-point, a cutoff of 280 eV and the PAW files In and P_GW. The starting structure and the spin came from an earlier search over sites, shapes and spins, in r²SCAN and HSE06 in our DFT code. HSE06 relaxed it at that spin, aiming at forces under 0.05 eV/Å. Each method was then made self-consistent at that one structure and spin, from HSE06's orbitals. To show the one k-point's error, which is probably smaller in the hybrids, PBEsol was also run on a 2×2×2 Monkhorst–Pack mesh. It leaves out the frozen core's polarisation at In and P. No quadrupole coupling is given for In, as the field gradient there depends too much on the PAW file or on spin–orbit coupling. The calculation is scalar-relativistic, with no spin–orbit coupling, and so has no g shift and no orbital term. It has no vibrations either. Nuclear spins, moments and abundances are from EasySpin's table, after Stone (IAEA INDC(NDS)-0658 and 0650).", "lab_check": "For nuclei other than transition-metal guests' own, the method passed its check against 73 measured couplings of 45 centres: HSE06's median error in a coupling's size was 7%, with 65 within 30%. DD-PBE0's was 7%, r²SCAN's 10% and PBEsol's 19%. HSE06's median error in 16 measured quadrupole couplings' sizes was 8%, and 58 of 71 centres had the point group of their source's model. Signs weren't checked, and many of the measured values were read from abstracts or from others' tables. Another 8 measured centres have no finished calculation.", "known_error": "In tests in HSE06 on a few centres, the largest coupling of the atom with the most spin changed by up to 7% in a cell twice as large (5 centres, in SiC, AlN, Si₃N₄ and HfO₂), by up to 3% with a higher cutoff and finer grids (9 centres), and by under 1% when relaxed further (10). In the first two of those tests, weaker couplings changed by up to 11% and 6%. All of those were at the Γ point. For five more centres in smaller cells of InGaZnO₄, In₂O₃ and ZnO, three of them at a mean-value point, the higher cutoff and finer grids changed none by over 4%. In narrower gaps the spin reaches further, and the errors are larger: for Se⁺ in Si, in PBEsol, 512 sites on a mesh changed the nearest Si's coupling by about 20%, and a weaker one by over a factor of two. Each PAW file was tested on a few small radicals or free ions, against all-electron X2C in PySCF in the same functional, with the coupling's operator by our own code. Each isotope below has VASP's error in a for the worst test with s-like spin, and for the worst with pure p or d spin, whose a comes from polarisation alone, where there was such a test. Those errors are percentages of the all-electron HSE06 value, and a positive one lies on the side away from zero. With p or d spin, much of r²SCAN's and PBEsol's difference from HSE06 in a is this error in the core's treatment, so b and the atoms' spins compare the functionals more fairly. The field gradients weren't tested in that way. Quadrupole couplings of B, Zn, Ga, Ge and In may be somewhat off. Searching 61 defects again, with three times the random moves, found a lower state at 7 of their 183 stable charges (4%).", "definitions": "Couplings are for H = S·A·I, with the state's whole spin S, and include the sign of the isotope's magnetic moment. The isotropic part a is the contact term. The axial part b is half of the dipolar principal value of largest size, so an axial tensor has a + 2b along its axis and a − b across it. At g = 2, 28.0 MHz splits a line by 1 mT. Vzz is the electric field gradient's principal value of largest size, and η is |Vxx − Vyy|/|Vzz|. In the methods other than HSE06, b and Vzz are from the principal values whose axes lie nearest to HSE06's. An atom's spin is the net spin, in electrons, of all the space that is nearer to it than to any other atom, so a vacancy's is shared among its neighbours. The parts by angular momentum are those within its PAW sphere, which misses much of a diffuse orbital and can take in some of a neighbour's. Places are in Å from the defect's middle. They and the axes are in the Cartesian frame of the primitive cell below. A small v is a vacancy.", "notes": ["The search met a lower state, at this charge or another, in which the host had rearranged further or another defect had formed. That state wasn't taken as a start."], "structure_in_HSE06": {"in_words": "One P lies on a 4-fold site of In, with 4 P at 2.18 to 2.27 Å. A 4-fold site of In is empty, 4.21 Å from the P. A host's atom between the sites, with an empty site beside it, has sometimes just swung aside, with its bonds whole.", "atoms_as_element_x_y_z_spin": ["P 0.03 1.49 1.49 0.00", "P -1.25 -0.26 -2.82 0.02", "P 1.08 0.13 0.13 0.00", "P -1.25 -2.83 -0.26 0.02", "P 1.28 2.83 2.83 0.00", "P -1.32 0.18 2.75 0.00", "P -1.32 2.75 0.18 0.00", "P 1.48 -3.06 -3.06 0.76"]}, "spin_on_all_atoms_by_element": {"HSE06": {"In": 0.04, "P": 0.96}, "DD-PBE0": {"In": 0.05, "P": 0.95}, "r²SCAN": {"In": 0.04, "P": 0.96}, "PBEsol": {"In": 0.07, "P": 0.93}, "PBEsol on the mesh": {"In": 0.07, "P": 0.93}}, "isotopes": {"³¹P": {"I": "1/2", "γ/2π_MHz/T": 17.251, "natural_abundance_percent": 100.0, "tests_on_radicals": {"with s-like spin": {"all_electron_a_in_HSE06_MHz": 1159, "VASP's_error_percent": {"HSE06": 2, "r²SCAN": -4, "PBEsol": 3}}, "with pure p spin": {"all_electron_a_in_HSE06_MHz": 131, "VASP's_error_percent": {"HSE06": 14, "r²SCAN": -21, "PBEsol": 31}}, "VASP's_error_in_b_in_HSE06_percent": -1}}, "¹¹⁵In": {"I": "9/2", "γ/2π_MHz/T": 9.386, "Q_barn": 0.77, "natural_abundance_percent": 95.71, "tests_on_radicals": {"with s-like spin": {"all_electron_a_in_HSE06_MHz": 3007, "VASP's_error_percent": {"HSE06": -1, "r²SCAN": 1, "PBEsol": 4}}, "with pure p spin": {"all_electron_a_in_HSE06_MHz": -489, "VASP's_error_percent": {"HSE06": 8, "r²SCAN": 53, "PBEsol": 2}}, "VASP's_error_in_b_in_HSE06_percent": 2}}}, "about_the_shells": "No symmetry was imposed on the runs. The approximate point group has those of the crystal's operations that keep the nearby atoms within 0.07 Å (0.2 Å in a flexible network, if its bonds match), and the main spins and their couplings within 15%, in HSE06 or on a mesh if one was run. Spins and tensors are averaged over it, since the supercell and its k-point often have less symmetry than the defect. Where they split like nuclei by more than that, the group found is too low. A shell is the nuclei of one element that lie about as far from the defect's middle and whose principal values match within about 5% of the largest, by symmetry or by chance. Its values are their mean, and its place, neighbours and axis are those of one of them. Only the defect's own atoms, those with the most spin and the most strongly coupled are given, and none that lies nearly as close to the defect's image in the next cell. The values are for one frozen structure, whose spin can be gathered on fewer atoms than ESR finds. A real centre that hops or tunnels between like distortions shows their average, and one on another of the host's sites may differ.", "approximate_point_group": "Cs", "shells": [{"nucleus": "³¹P", "count": 1, "role": "the defect's own", "place_Å": "0.03 1.49 1.49", "from_the_nearest_atom_with_the_most_spin_Å": 6.6, "neighbours": "4 P at 2.18 to 2.27 Å", "spin_on_each_atom": {"HSE06": 0.0, "DD-PBE0": 0.0, "r²SCAN": 0.0, "PBEsol": 0.0, "PBEsol on the mesh": 0.0}, "isotropic_a_MHz": {"HSE06": -2.57, "DD-PBE0": -3.28, "r²SCAN": -3.58, "PBEsol": -3.45, "PBEsol on the mesh": -4.36}, "axial_b_MHz": {"HSE06": 0.32, "DD-PBE0": 0.32, "r²SCAN": 0.36, "PBEsol": 0.33, "PBEsol on the mesh": 0.28}, "principal_values_in_HSE06_MHz": [-2.91, -2.86, -1.93], "axis_of_b_in_HSE06": "-0.07 0.71 0.71"}, {"nucleus": "³¹P", "count": 1, "role": "the one with the most spin in HSE06", "place_Å": "1.49 -3.06 -3.06", "neighbours": "3 In at 2.55 to 2.56 Å", "spin_on_each_atom": {"HSE06": 0.757, "DD-PBE0": 0.692, "r²SCAN": 0.714, "PBEsol": 0.578, "PBEsol on the mesh": 0.583}, "spin_in_its_sphere_in_HSE06": {"s": 0.021, "p": 0.374, "d": -0.001}, "isotropic_a_MHz": {"HSE06": 285, "DD-PBE0": 229, "r²SCAN": 375, "PBEsol": 231, "PBEsol on the mesh": 233}, "axial_b_MHz": {"HSE06": 239, "DD-PBE0": 220, "r²SCAN": 224, "PBEsol": 183, "PBEsol on the mesh": 185}, "principal_values_in_HSE06_MHz": [763, 47.1, 46.6], "axis_of_b_in_HSE06": "0.60 -0.57 -0.57"}, {"nucleus": "¹¹⁵In", "count": 1, "place_Å": "-0.11 -4.47 -4.47", "from_the_nearest_atom_with_the_most_spin_Å": 2.55, "neighbours": "4 P at 2.55 to 2.57 Å", "spin_on_each_atom": {"HSE06": 0.002, "DD-PBE0": 0.003, "r²SCAN": 0.0, "PBEsol": 0.005, "PBEsol on the mesh": 0.005}, "spin_in_its_sphere_in_HSE06": {"s": -0.004, "p": -0.007, "d": 0.009}, "isotropic_a_MHz": {"HSE06": -100, "DD-PBE0": -89.6, "r²SCAN": -85.8, "PBEsol": -71.5, "PBEsol on the mesh": -72.6}, "axial_b_MHz": {"HSE06": -1.62, "DD-PBE0": -1.46, "r²SCAN": -1.31, "PBEsol": -1.29, "PBEsol on the mesh": -1.28}, "principal_values_in_HSE06_MHz": [-104, -98.9, -98.7], "axis_of_b_in_HSE06": "0.74 -0.48 -0.48"}, {"nucleus": "¹¹⁵In", "count": 2, "place_Å": "2.89 -4.45 -1.44", "from_the_nearest_atom_with_the_most_spin_Å": 2.55, "neighbours": "4 P at 2.55 to 2.58 Å", "spin_on_each_atom": {"HSE06": 0.006, "DD-PBE0": 0.007, "r²SCAN": 0.003, "PBEsol": 0.009, "PBEsol on the mesh": 0.009}, "spin_in_its_sphere_in_HSE06": {"s": -0.004, "p": -0.004, "d": 0.009}, "isotropic_a_MHz": {"HSE06": -95.9, "DD-PBE0": -84.9, "r²SCAN": -83.3, "PBEsol": -65.4, "PBEsol on the mesh": -66.4}, "axial_b_MHz": {"HSE06": 2.86, "DD-PBE0": 3.0, "r²SCAN": 1.81, "PBEsol": 3.09, "PBEsol on the mesh": 3.21}, "principal_values_in_HSE06_MHz": [-102, -96.0, -90.2]}, {"nucleus": "³¹P", "count": 2, "place_Å": "-1.25 -2.83 -0.26", "from_the_nearest_atom_with_the_most_spin_Å": 3.92, "neighbours": "3 In at 2.51 to 2.53 Å", "spin_on_each_atom": {"HSE06": 0.022, "DD-PBE0": 0.029, "r²SCAN": 0.029, "PBEsol": 0.039, "PBEsol on the mesh": 0.04}, "spin_in_its_sphere_in_HSE06": {"s": 0.004, "p": 0.01}, "isotropic_a_MHz": {"HSE06": 78.1, "DD-PBE0": 81.6, "r²SCAN": 92.3, "PBEsol": 87.0, "PBEsol on the mesh": 92.0}, "axial_b_MHz": {"HSE06": 6.29, "DD-PBE0": 8.48, "r²SCAN": 8.23, "PBEsol": 11.3, "PBEsol on the mesh": 11.4}, "principal_values_in_HSE06_MHz": [90.6, 72.2, 71.4], "axis_of_b_in_HSE06": "0.70 0.28 -0.65"}, {"nucleus": "³¹P", "count": 2, "place_Å": "4.38 -2.95 -5.91", "from_the_nearest_atom_with_the_most_spin_Å": 4.07, "neighbours": "4 In at 2.56 to 2.58 Å", "spin_on_each_atom": {"HSE06": 0.04, "DD-PBE0": 0.044, "r²SCAN": 0.044, "PBEsol": 0.046, "PBEsol on the mesh": 0.046}, "spin_in_its_sphere_in_HSE06": {"s": 0.002, "p": 0.023}, "isotropic_a_MHz": {"HSE06": 34.1, "DD-PBE0": 29.4, "r²SCAN": 39.8, "PBEsol": 30.3, "PBEsol on the mesh": 31.4}, "axial_b_MHz": {"HSE06": 14.9, "DD-PBE0": 16.2, "r²SCAN": 15.9, "PBEsol": 16.7, "PBEsol on the mesh": 16.4}, "principal_values_in_HSE06_MHz": [64.0, 19.5, 18.9], "axis_of_b_in_HSE06": "0.67 -0.34 -0.66"}, {"nucleus": "³¹P", "count": 1, "place_Å": "1.43 -5.93 -5.93", "from_the_nearest_atom_with_the_most_spin_Å": 4.06, "neighbours": "4 In at 2.56 to 2.57 Å", "spin_on_each_atom": {"HSE06": 0.038, "DD-PBE0": 0.041, "r²SCAN": 0.041, "PBEsol": 0.044, "PBEsol on the mesh": 0.043}, "spin_in_its_sphere_in_HSE06": {"s": 0.002, "p": 0.022}, "isotropic_a_MHz": {"HSE06": 30.4, "DD-PBE0": 25.9, "r²SCAN": 35.2, "PBEsol": 27.0, "PBEsol on the mesh": 27.2}, "axial_b_MHz": {"HSE06": 14.2, "DD-PBE0": 15.4, "r²SCAN": 14.9, "PBEsol": 15.9, "PBEsol on the mesh": 15.5}, "principal_values_in_HSE06_MHz": [58.7, 16.5, 15.9], "axis_of_b_in_HSE06": "-0.34 0.67 0.67"}, {"nucleus": "¹¹⁵In", "count": 2, "place_Å": "-2.81 1.25 -1.55", "from_the_nearest_atom_with_the_most_spin_Å": 6.27, "neighbours": "4 P at 2.51 to 2.73 Å", "spin_on_each_atom": {"HSE06": 0.007, "DD-PBE0": 0.008, "r²SCAN": 0.008, "PBEsol": 0.01, "PBEsol on the mesh": 0.01}, "spin_in_its_sphere_in_HSE06": {"s": 0.002, "p": 0.005, "d": 0.001}, "isotropic_a_MHz": {"HSE06": 51.0, "DD-PBE0": 52.3, "r²SCAN": 55.7, "PBEsol": 52.9, "PBEsol on the mesh": 56.6}, "axial_b_MHz": {"HSE06": 3.5, "DD-PBE0": 4.13, "r²SCAN": 4.3, "PBEsol": 4.9, "PBEsol on the mesh": 4.78}, "principal_values_in_HSE06_MHz": [58.0, 47.8, 47.2], "axis_of_b_in_HSE06": "-0.54 0.47 0.70"}], "agreement_between_methods": {"about": "Each is against HSE06. The overlap is 1 − Σ|s − s′|/Σ(|s| + |s′|) over all atoms, and is 1 where their spins are the same. The counts and the mean are over the shells above that have a principal value of 5 MHz or more in HSE06, and the mean is of the changes' sizes, in the principal value whose axis lies nearest to that of HSE06's largest.", "DD-PBE0": {"overlap_of_the_atoms'_spins": 0.94, "shells_with_the_same_sign_of_a": "7 of 7", "same_strongest_shell": true, "mean_change_in_the_largest_principal_value_percent": 8}, "r²SCAN": {"overlap_of_the_atoms'_spins": 0.95, "shells_with_the_same_sign_of_a": "7 of 7", "same_strongest_shell": true, "mean_change_in_the_largest_principal_value_percent": 13}, "PBEsol": {"overlap_of_the_atoms'_spins": 0.83, "shells_with_the_same_sign_of_a": "7 of 7", "same_strongest_shell": true, "mean_change_in_the_largest_principal_value_percent": 16}}, "host_crystal": {"space_group": "F-43m", "primitive_cell_Å": ["2.9534 -2.9534 0.0000", "-2.9534 0.0000 -2.9533", "2.9534 2.9534 0.0000"], "supercell_matrix": [[-3, -6, -3], [-3, 0, 3], [-3, 0, -3]], "nearest_image_Å": 17.7}, "run_times": ["a rough start in PBEsol or PBEsol+U, an HSE06 relaxation, and the couplings in HSE06 and then in the three other methods, and in PBEsol on a mesh, in VASP (215 atoms): 13,919 s on 32 vCPUs (AMD EPYC)."]}